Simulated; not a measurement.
{"formula": "ScIr2", "space_group": "P6_3/mmc", "property": "relaxed structure and formation energy", "method": {"name": "r²SCAN", "program": "dft", "known_error": "On alloys and other crystals with few anions or none in our tests, it missed measured formation enthalpies by 0.05 eV per atom and volumes by 1.5% on average. Its competing phases and elements may have used any of our builds. Put on one zero, their energies agreed within 0.13 meV per atom in nine of ten, but about one magnetic run in fifty ended in another state."}, "notes": ["A learned potential took the relaxation's first steps, and DFT finished it. No distortion of lower symmetry was looked for, except any that an order of spins or orbitals brings, so the crystal may be unstable against one.", "The values with spin–orbit coupling rest on a further run, with no atom moved. All the others leave it out.", "The hull is built from a list of measured and predicted phases of these elements, in the same method. Most of those were relaxed by a learned potential and then loosely by DFT, which in a few left the potential's cell as it was.", "In our tests the cohesive energies of 22 transition metals missed by 0.4 eV per atom on average, and a compound carries its elements' errors in proportion.", "The states at the Fermi level are averaged over about 0.1 eV.", "A label such as Ir1 counts that element's sites, in the structure's order.", "The formation energy is relative to hcp Sc (ferromagnetic in r²SCAN, unlike the real metal; the moments lower that metal by about 40 meV per Sc atom) and fcc Ir."], "structure": {"cell": {"a": 5.204, "c": 8.45}, "sites": [["Sc", "4f", "1/3", "2/3", 0.0691], ["Ir", "2a", 0, 0, 0], ["Ir", "6h", 0.8291, 0.6582, 0.25]], "relaxed_in": "r²SCAN", "before_relaxation": {"source": "a calculated one from the Open Quantum Materials Database", "space_group": "P6_3/mmc", "cell": {"a": 5.231, "c": 8.488}, "sites": [["Sc", "4f", "1/3", "2/3", 0.0684], ["Ir", "2a", 0, 0, 0], ["Ir", "6h", 0.8291, 0.6582, 0.25]]}}, "values": {"formation_energy_eV_per_atom": -0.848, "energy_above_hull_meV_per_atom": 0, "cohesive_energy_eV_per_atom": 6.94, "band_gap_eV": 0.0, "states_at_fermi_level_per_eV_per_atom": 0.34, "unenhanced_sommerfeld_coefficient_mJ_per_K2_per_mol_of_atoms": 0.8, "density_g_per_cm3": 14.39, "volume_Å3_per_atom": 16.51, "magnetic_order": "none", "formation_energy_with_spin_orbit_eV_per_atom": -0.857, "band_gap_with_spin_orbit_eV": 0.0, "states_at_fermi_level_with_spin_orbit_per_eV_per_atom": 0.27, "dimensions_of_bonding": 3, "is_polar": false, "nearest_neighbours_Å": {"Ir–Ir": 2.54, "Sc–Ir": 3.02}, "neighbours": {"Sc": "12 Ir (6 at 3.02, 3 at 3.06 and 3 at 3.07 Å) and 4 Sc (1 at 3.06 and 3 at 3.22 Å)", "Ir1": "6 Ir at 2.61 Å and 6 Sc at 3.06 Å [icosahedron]", "Ir2": "6 Ir (2 at 2.54, 2 at 2.61 and 2 at 2.67 Å) and 6 Sc (4 at 3.02 and 2 at 3.07 Å) [icosahedron]"}, "lowest_mixture_of_other_formulas": [{"formula": "ScIr3", "space_group": "Pm-3m", "share_of_atoms": 0.667, "formation_energy_eV_per_atom": -0.658, "structure_is_from": "the Materials Project"}, {"formula": "ScIr", "space_group": "Pm-3m", "share_of_atoms": 0.333, "formation_energy_eV_per_atom": -1.122, "structure_is_from": "the Materials Project"}], "energy_above_that_mixture_meV_per_atom": -35}, "measured": ["Measured on ScIr2 (Fd-3m): band gap 0 eV (a metal, no gap).", "Measured on Ir2Sc (phase not stated): band gap 0 eV (a metal, no gap).", "Measured on ScIr2 (Fd-3m): formation enthalpy -199 kJ/mol (by direct synthesis calorimetry).", "Measured on ScIr2 (Fd-3m): formation enthalpy -198.9 kJ/mol (powder, direct synthesis calorimetry).", "Measured on ScIr2 (Fd-3m): volume 16.53 Å³/atom (diffraction)."], "notes_on_the_results": {"notes": ["Another structure of this formula, a measured one (COD 2310175) in space group Fd-3m, lies 37 meV per atom above the crystal.", "The relaxed crystal is itself among the listed phases, one from OQMD.", "No lower state came from starting with parallel spins."]}, "run_times": {"relaxation_and_ground_state": ["The learned potential PET-MAD, first guess at the structure, which DFT may not use (12 atoms): 10 s on 4 vCPUs (Intel Xeon).", "r²SCAN single point, 5 runs (12 atoms): from 8 s (245 k-points, light settings) to 18 s (245 k-points, spin-polarised, light settings) on 4 vCPUs (AMD EPYC), summing to 67 s.", "r²SCAN relaxation (12 atoms, 245 k-points, 5 steps): 7 s on 16 vCPUs (AMD EPYC).", "r²SCAN single point with band energies (12 atoms, 320 k-points, bands at 125 k-points): 8 s on 16 vCPUs (AMD EPYC).", "r²SCAN single point with density of states (12 atoms, 144 k-points, 1,152-point k-mesh for the density of states): 21 s on 4 vCPUs (AMD EPYC).", "r²SCAN+SOC single point with density of states (12 atoms, 144 k-points, 1,152-point k-mesh for the density of states): 28 s on 16 vCPUs (AMD EPYC).", "Together these used 18 vCPU-minutes."]}}